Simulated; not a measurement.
{"formula": "YN", "space_group": "Fm-3m", "property": "point defect", "of": {"defect": "interstitial Y"}, "method": {"name": "r²SCAN supercell at one k-point, searched from several starting structures in PBEsol, corrected for its size, and set against HSE06's band edges", "program": "VASP 6.6.1, with our DFT code for the band edges and the permittivity, and pydefect 0.10.1 for the correction", "known_error": "This sort of defect wasn't checked systematically, but donors' levels deeper than 0.1 eV were 0.4 eV from measured ones on average, and anion vacancies' 0.6 eV; formation energies were 0.5 eV off for Schottky and Frenkel pairs, nearly all in halides, and a like calculation of neutral oxygen vacancies was 0.8 eV off."}, "notes": ["Charges from +3 to +1 were calculated, in a supercell of 54 atoms whose images lie 10.4 Å apart. There, at one mean-value k-point, away from Γ, VASP relaxed four defect structures with PBEsol, and then, with r²SCAN, the best at each charge that the defect held. A relaxation stops, often at its first step in the second functional, once it is predicted to gain under 4 meV more in the first or 8 meV in the second, and that gain is counted. One that runs out of steps may have up to 50 meV left. The size correction (after Kumagai and Oba) uses a static permittivity of 79.", "N₂ is taken as no richer than at 1000 K and 1 bar, and all else is at 0 K.", "Only the nearest neighbours are listed, so longer bonds may be left out."], "caution": "Some of these results are doubtful; see the notes after them.", "values": {"host_band_gap_eV": 1.1, "stable_charges": [3, 2, 1, 0], "further_charges_may_be_stable": true, "transition_levels": [{"charges": "+3/+2", "above_valence_band_eV": 1.09, "below_conduction_band_eV": 0.01, "kind": "shallow donor"}, {"charges": "+2/+1", "above_valence_band_eV": 1.09, "below_conduction_band_eV": 0.0, "kind": "shallow donor"}, {"charges": "+1/0", "above_valence_band_eV": 1.1, "below_conduction_band_eV": 0.0, "kind": "shallow donor"}], "formation_energy_with_fermi_level_at_valence_band_top_eV": {"+3": 3.25, "+2": 4.34, "+1": 5.43, "0": 6.53}, "formation_energy_with_fermi_level_in_mid_gap_eV": 4.89, "growth_for_these_energies": {"favours_the_defect": "most", "chemical_potentials_from_elements_at_0_K_eV": {"Y": 0.0}, "in_equilibrium_with": ["elemental Y"]}, "opposite_growth": {"chemical_potentials_from_elements_at_0_K_eV": {"Y": -2.89}, "in_equilibrium_with": ["N₂ gas at 1000 K and 1 bar"], "adds_to_formation_energy_eV": 2.89}}, "structure": {"cell": {"a": 4.896}, "sites": [["Y", "4a", 0, 0, 0], ["N", "4b", 0.5, 0.5, 0.5]], "relaxed_in": "r²SCAN", "starting_structure": "a measured one from the Crystallography Open Database"}, "ground_state": {"method": "r²SCAN", "program": "our DFT code", "energy_above_hull_meV_per_atom": 0, "magnetic_order": "none"}, "notes_on_the_results": {"notes": ["Aligned by the mean electrostatic potential, HSE06's valence-band top lies 0.49 eV below r²SCAN's, and its conduction-band bottom 0.02 eV above r²SCAN's, whose gap is 0.59 eV with the supercell's settings. Unless it is said below, a deep level stays put while those edges move, so its depth changes by that edge's shift.", "The level (+3/+2) is shallow: no deeper state of its electron was found by a search that began in PBEsol, and a hydrogen-like model with a calculated band mass of 0.23 free-electron masses binds it by under 0.01 eV. The level (+2/+1) is shallow: no deeper state of its electron was found by a search that began in PBEsol, and a hydrogen-like model with a calculated band mass of 0.23 free-electron masses binds it by under 0.01 eV. The level (+1/0) is shallow: no supercell had that charge, and a hydrogen-like model with a calculated band mass of 0.23 free-electron masses binds it by under 0.01 eV.", "At a charge of +3, it has 4 N at 2.17 Å and 4 Y at 2.54 Å.", "No run was made at a charge of 0, so a deeper state there isn't ruled out. No run was made at a negative charge, since the search stops where PBEsol shows no level of the defect's own for more electrons, so such a state isn't ruled out.", "The remaining notes are on the crystal's structure and ground state.", "At its size, the gap in r²SCAN is typically 20 to 40% too narrow, by our tests, and can be under half the real one."]}, "run_times": {"this_property": ["Our DFT code, r²SCAN single point (2 atoms, 7×7×7 k-mesh): 4 s on 4 vCPUs (AMD EPYC).", "Our DFT code, HSE06 single point (2 atoms, 8×8×8 k-mesh): 4 s on 16 vCPUs (AMD EPYC).", "Our DFT code, r²SCAN single point with band energies (2 atoms, 9×9×9 k-mesh, bands at 4 k-points): 7 s on 4 vCPUs (Intel Xeon).", "Our DFT code, r²SCAN DFPT Γ-point phonons, permittivity and Born charges with their ground state (2 atoms, 9×9×9 k-mesh, 15×15×15 k-mesh for the density and further k-points of its own for the field's response): 22 s on 4 vCPUs (Intel Xeon).", "pydefect, finite-size charge corrections, 5 runs: 2 to 3 s each on 4 vCPUs (AMD EPYC), summing to 12 s.", "Its runs, timed or not, include those on the perfect crystal, and any on an element, but not those behind its hull of competing phases."]}}